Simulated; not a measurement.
{"formula": "Cs3Sc3ZrTe8", "space_group": "R-3m", "property": "orbital make-up of the electronic states", "method": {"name": "r²SCAN+rVV10, with Löwdin's projections of the states", "program": "our DFT code", "known_error": "In our tests on 61 crystals, our DFT code and VASP agreed within 0.05 eV on a centre and 1 point on a share nine times in ten, but another choice of orbitals often changes a share by 10 to 60% of itself, and typically moves a centre by 0.1 eV, or by 0.3 for an early metal's d and 0.7 for a metal's p."}, "notes": ["Our DFT code projects the states on free atoms' orbitals, made orthogonal by Löwdin's method, and our own script averages over energy, so counts and shares are approximate.", "A shell's centre is the mean energy of the middle 80% of its filled states, over all its element's atoms, and its marks are the means around their 10% and 90% points. Its count includes its share of the bonds, so a formally empty shell has one too.", "Energies are from the valence-band top, and states are counted down to −17 eV. A shell may have gaps between its marks, so its centre is a mean and needn't be a level. Weight in a distant band can pull a mark far out, and the centre too.", "The shares of the highest filled and the lowest empty state are means over any states that are degenerate with them. Those within 0.3 eV can differ, since a flatter band nearby can outweigh that state.", "The rest of the states lies in shells that aren't named, such as most elements' outer s, or in no orbital, as between the atoms. Most metals' empty p shells aren't projected on, so their neighbours' counts and shares take in part of that weight.", "The empty d shell of Cs isn't projected on, so the other atoms' shares take in part of that weight.", "The d shell of Sc is wide enough to take in part of the neighbours' states, so its weight in the filled states can be too high.", "These states are calculated without spin–orbit coupling, which would split Cs 5p and Te 5p.", "The remaining notes are on the crystal's structure and ground state.", "Without spin–orbit coupling, a narrow gap in r²SCAN+rVV10 of a compound of Sb, Te, Hg or Tl can be too wide as well as too narrow.", "With spin–orbit coupling a gap in r²SCAN+rVV10 is usually too narrow, so it needn't be nearer the real one than the gap without."], "structure": {"cell": {"a": 8.436, "c": 26.941}, "sites": [["Cs", "9d", 0.5, 0, 0.5], ["Sc", "9e", 0.5, 0, 0], ["Zr", "3a", 0, 0, 0], ["Te", "6c", 0, 0, 0.2728], ["Te", "18h", 0.1664, 0.8336, 0.6055]], "relaxed_in": "r²SCAN+rVV10", "starting_structure": "a calculated one from the Alexandria database"}, "values": {"filled_shells": {"Cs 5p": {"electrons_per_atom": 6.0, "centre_eV": -9.31, "lower_mark_eV": -9.9, "upper_mark_eV": -9.1}, "Sc 3d": {"electrons_per_atom": 1.7, "centre_eV": null, "lower_mark_eV": null, "upper_mark_eV": -1.3}, "Zr 4d": {"electrons_per_atom": 2.7, "centre_eV": null, "lower_mark_eV": null, "upper_mark_eV": -1.6}, "Te 5s": {"electrons_per_atom": 1.8, "centre_eV": -10.74, "lower_mark_eV": -11.2, "upper_mark_eV": -9.3}, "Te 5p": {"electrons_per_atom": 4.8, "centre_eV": -2.22, "lower_mark_eV": -3.5, "upper_mark_eV": -1.0}}, "shares_within_0.3_eV_of_the_valence_band_top_percent": {"Te 5p": 92, "Sc 3d": 4, "Zr 4d": 2, "the rest": 2}, "shares_within_0.3_eV_of_the_conduction_band_bottom_percent": {"Zr 4d": 49, "Sc 3d": 32, "Te 5p": 9, "Te 5s": 1, "the rest": 9}, "shares_of_the_highest_filled_state_percent": {"Te 5p": 99, "the rest": 1}, "shares_of_the_lowest_empty_state_percent": {"Zr 4d": 42, "Sc 3d": 37, "Te 5p": 7, "the rest": 14}}, "ground_state": {"method": "r²SCAN+rVV10", "program": "our DFT code", "energy_above_hull_meV_per_atom": 2, "magnetic_order": "none"}, "notes_on_the_results": {"notes": ["Part of Sc 3d lies far down, among the s bands, which pull its lower mark down to −6.7 eV, and can pull its centre too, which comes out at −2.22 eV, so neither is given as a value.", "Part of Zr 4d lies far down, among the s bands, which pull its lower mark down to −7.1 eV, and can pull its centre too, which comes out at −2.65 eV, so neither is given as a value.", "The highest energy at which Cs 5p holds most of the states is −9.00 eV, and the next band begins 4.80 eV above that."]}, "run_times": {"this_property": ["Our DFT code, r²SCAN+rVV10 single point with density of states (15 atoms, 4×4×4 k-mesh, 8×8×8 k-mesh for the density of states): 22 s on 16 vCPUs (AMD EPYC)."]}}